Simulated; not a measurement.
{"step": "SiCl2I2* → SiCl2I* + I*", "face": "TiSi(210)", "about": "Part of a network of reactions for the thermal atomic layer deposition of TiSi on itself. The slab was cut from the crystal at rev-vdW-DF2's lattice (a = 6.520, b = 3.632, c = 4.994 Å), and is 8.2 Å thick, with its lowest 56% of atoms held and Si outermost. In rev-vdW-DF2 it had the lowest surface energy of 38 endings of 9 low-index faces that aren't polar, each in its smallest cell, at chemical potentials midway between those of the film's equilibria with its two neighbouring solids. In rev-vdW-DF2's tests of this slab with Cl, CO and an adatom, a finer k-mesh than the energies' moved an energy of adsorption by up to 0.005 eV (0.3%), a wider cell (where the site was the same) by 0.006 eV (0.4%), and more held layers by 0.03 eV (1.6%), where the percentages are of those energies' mean size.", "method": "Plane-wave PAW DFT in our DFT code. rev-vdW-DF2 made the structures and vibrations, from starts that learned potentials proposed, and r²SCAN+rVV10, optB88-vdW and RPBE are single points on those structures. optB88-vdW is close kin to rev-vdW-DF2, so their agreement shows little, and RPBE has no dispersion, so it binds large fragments too weakly. A star marks what is adsorbed. Each fragment is alone in its cell on a clean face, where a film that grows is crowded and rough. Energies are electronic, with no zero-point energy unless they say so. The slab is Ti32Si32, with its lowest 36 atoms held, in a cell of 0.97 nm² by 25 Å, with a dipole correction. Its k-mesh is 2×2 shifted for structures and 3×3 shifted for energies, which are extrapolated from a Gaussian smearing of 0.2 eV. Each energy had a search for lower electronic states. rev-vdW-DF2's also tested for a magnet, and the other methods have spin only where it found one. Wavenumbers are with the slab held still, so by the reduced mass the stretch of a bond to one of its atoms is too low, by up to about half where that atom is much the lighter. Reactants and products are each at their lowest found, and apart, from runs that aren't among those timed here. For a metal complex that any cycle doses, a whole silane, H2, O2, O3 and N2O, that is only among the forms in which it lands from the gas. Free molecules and solids were relaxed in rev-vdW-DF2 too, in cells and meshes of their own, and each method has one cutoff for them and the slab. Atoms count as bonded within 1.22 times the sum of their covalent radii plus 0.1 Å, and hollows of different stacking aren't told apart.", "search": "The learned potential PET-MAD began 18 scans and 40 guesses with the bonds half made, and refined the lowest, which it also tried at 24 other places. Another learned potential climbed from 32 copies of the lowest tops. DFT tried 2 of the lowest paths, and a lower one may exist. Moves between sites and conformers are taken to be faster than the step. One calculator jumped between all these structures, which is the likely cause of any warning on its trajectory's energy.", "known_errors": ["Against 15 barriers of small molecules on Ru, Rh, Ir and NiAl, derived from measurements (three are those of functionals that match molecular beams, one of them RPBE), the mean absolute error was 0.41 eV (46% of the mean size) in rev-vdW-DF2, 0.50 (55%) in r²SCAN+rVV10, 0.35 (39%) in optB88-vdW and 0.16 (18%) in RPBE. On average rev-vdW-DF2 put the 7 from the gas 0.56 eV (77%) too low, the 5 splittings on the surface 0.29 eV (31%) too low and the 3 recombinations 0.28 eV (22%) too high. In rev-vdW-DF2, 29 differences between them of over 0.2 eV (0.87 on average) were 58% off, and 86% had the right sign. So rev-vdW-DF2 missed our pass mark (0.2 eV and 25%, with differences under 50% off and 85% right in sign). RPBE met it. Trends between faces are barely tested. No measured case had a halogen, a precursor or a large ligand, or was on Mo or a silicide.", "A random 162 steps were searched again on PET-MAD alone, about three times as hard and from another seed. In rev-vdW-DF2 its top was over 0.1 eV lower (about 14% of a typical barrier) in 24, and that much higher in 11. Only 10 of the lower ones were converged saddles that lead to the products, and those were at most 0.5 eV lower.", "As a test of the program alone, VASP made r²SCAN+rVV10 single points on the same structures for 1099 steps of smaller fragments without spin. Its barriers differed from our DFT code's by a mean 0.004 eV (0.6% of their mean size), and by at most 0.03."], "outcome": "The top is a saddle that was converged on DFT's forces, with a negative curvature along its mode. DFT relaxations from its two sides gave the structures before and after it. Those could stop at 0.05 eV/Å, so either may be a shelf and no true minimum.", "top_above_the_reactants_eV": {"rev-vdW-DF2": 0.05, "r²SCAN+rVV10": 0.04, "optB88-vdW": 0.01, "RPBE": -0.02, "range": "0.07 eV, of values near zero (0.04 eV without RPBE)"}, "top_above_the_free_molecule_eV": {"rev-vdW-DF2": -2.04, "r²SCAN+rVV10": -1.89, "optB88-vdW": -2.12, "RPBE": -0.53, "range": "1.59 eV, 97% of their mean size (0.23 eV without RPBE)", "signs": "agree"}, "reaction_energy_eV": {"rev-vdW-DF2": -0.82, "r²SCAN+rVV10": -0.82, "optB88-vdW": -0.8, "RPBE": -0.8, "range": "0.02 eV, 2% of their mean size (0.02 eV without RPBE)", "signs": "agree"}, "rates": {"about": "By transition-state theory, at kT/h over the highest in free energy of the top and the two sides, with no tunnelling, diffusion or count of equivalent paths. Where two fragments meet, a constant is per site, and is to be multiplied by both coverages. The adsorbate's atoms vibrate harmonically on a rigid slab, with imaginary modes and those under 50 cm⁻¹ raised to that, which understates the entropy of what is loosely bound.", "°C": [200, 300, 400], "forward": {"rev-vdW-DF2_zero_point_change_to_the_top_eV": -0.01, "rev-vdW-DF2_prefactor_over_the_top_at_300_°C_per_s": "1.9e+12", "log10_rate_constant_per_s": {"rev-vdW-DF2": [11.8, 11.9, 12.0], "r²SCAN+rVV10": [11.8, 11.9, 12.0], "optB88-vdW": [12.2, 12.3, 12.3], "RPBE": [12.6, 12.5, 12.5], "range": [0.8, 0.6, 0.5], "range_without_RPBE": [0.4, 0.4, 0.3]}}, "backward": {"rev-vdW-DF2_zero_point_change_to_the_top_eV": 0.0, "rev-vdW-DF2_prefactor_over_the_top_at_300_°C_per_s": "1.4e+12", "log10_rate_constant_per_s": {"rev-vdW-DF2": [3.0, 4.6, 5.7], "r²SCAN+rVV10": [3.0, 4.6, 5.7], "optB88-vdW": [3.6, 5.1, 6.1], "RPBE": [3.9, 5.4, 6.4], "range": [0.9, 0.8, 0.7], "range_without_RPBE": [0.6, 0.5, 0.4]}}, "from_the_gas": {"about": "Of an ideal gas that is trapped at every collision, and then either leaves or takes this step, on 15 sites a nm².", "collisions_per_site_and_s_at_10_Pa": [4300.0, 3900.0, 3600.0], "log10_chance_per_collision": {"rev-vdW-DF2": [0.0, 0.0, 0.0], "r²SCAN+rVV10": [0.0, 0.0, 0.0], "optB88-vdW": [0.0, 0.0, 0.0], "RPBE": [-0.2, -0.7, -1.1], "range": [0.2, 0.7, 1.1], "range_without_RPBE": [0.0, 0.0, 0.0]}}}, "in_rev-vdW-DF2": {"apart": {"SiCl2I2*": "Cl to 1 Ti; Si to 1 Si; I to 1 Ti; I to 1 Si and 2 Ti", "SiCl2I*": "Si to 1 Ti; Cl to 1 Ti; I to 1 Ti", "I*": "I to 2 Ti"}, "along_the_path": {"before": {"eV_against_the_top_on_the_structures_mesh": -0.05, "parting_Si2–I5_Å": 3.09, "bonded": "Cl to 1 Ti; Si to 1 Si; I to 1 Ti; I to 1 Si and 2 Ti"}, "top": {"eV_against_the_top_on_the_structures_mesh": 0.0, "parting_Si2–I5_Å": 3.18, "bonded": "Cl to 1 Ti; Si to 1 Si; I to 1 Ti (×2)"}, "after": {"eV_against_the_top_on_the_structures_mesh": -0.05, "parting_Si2–I5_Å": 3.5, "bonded": "Cl to 1 Ti; Si to 1 Si; I to 1 Ti (×2)"}}, "at_the_top": {"bonds_to_the_slab_Å": {"Cl1–Ti(s)": [2.5], "Si2–Si(s)": [2.46], "I4–Ti(s)": [2.91], "I5–Ti(s)": [2.77]}, "own_bonds_Å": {"Cl1–Si2": 2.25, "Si2–Cl3": 2.09, "Si2–I4": 2.69}, "bader_charge_e": -0.94, "bader_charges_e": {"Cl1": -0.7, "Si2": 1.3, "Cl3": -0.71, "I4": -0.38, "I5": -0.44}, "work_function_eV": {"clean": 4.59, "with_it": 5.03}, "d_band_centre_of_the_bonded_atoms_when_clean_eV": 0.99, "largest_move_of_a_slab_atom_Å": 0.19, "wavenumbers_cm-1": "15i 34 42 53 62 82 88 96 99 120 146 216 282 305 491", "structure_Å": "Cl1 0.00 0.00 2.18; Si2 -2.20 0.44 2.34; Cl3 -2.39 -0.23 4.31; I4 -2.15 3.12 2.50; I5 -5.34 -0.06 2.17; Ti(s) 0.01 -0.27 -0.31; Si(s) -2.64 -0.37 0.06; Ti(s) -2.32 4.09 -0.24; Ti(s) -5.01 -1.35 -0.26"}}, "doubts": ["Some of these results are doubtful; see the notes after them."], "notes_on_the_results": {"doubts": ["On PET-MAD the molecule broke as it landed in 26 of 112 tries, so it probably also has a faster way to split than this one."]}, "run_times": ["a search for a fragment's poses with the learned potential PET-MAD (69 atoms): 836 s on 16 vCPUs (Intel Xeon).", "a search for a step's saddles with the learned potential PET-MAD (69 atoms): 585 s on 16 vCPUs (Intel Xeon).", "rev-vdW-DF2 search for a saddle and its ends in our DFT code, with the learned potential PET-MAD choosing the steps (69 atoms): 849 s on 16 vCPUs (Intel Xeon).", "rev-vdW-DF2 relaxation of a slab in our DFT code (64 atoms): 52 s on 16 vCPUs (Intel Xeon).", "rev-vdW-DF2 single point on a slab in our DFT code, with a search for lower electronic states, 3 runs (64 to 69 atoms): 60 to 802 s each on 16 vCPUs (AMD EPYC, Intel Xeon).", "r²SCAN+rVV10 single point on a slab in our DFT code, with a search for lower electronic states, 2 runs (64 to 69 atoms): 102 to 346 s each on 16 vCPUs (AMD EPYC, Intel Xeon).", "optB88-vdW single point on a slab in our DFT code, with a search for lower electronic states, 2 runs (64 to 69 atoms): 72 to 81 s each on 16 vCPUs (Intel Xeon).", "RPBE single point on a slab in our DFT code, with a search for lower electronic states, 2 runs (64 to 69 atoms): 25 to 32 s each on 16 vCPUs (AMD EPYC, Intel Xeon).", "searches for saddles and their ends with a learned potential, and not DFT (69 atoms): 19 s on one shared H100.", "rev-vdW-DF2 force constants of an adsorbate by finite differences in our DFT code (69 atoms): 1,088 s on 16 vCPUs (Intel Xeon)."]}